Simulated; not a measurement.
{"formula": "ZnAs", "space_group": "Pbca", "property": "an insulator's gap by self-consistent GW, with excitons in the screening", "method": {"name": "QSGW with the vertex, starting from the crystal as relaxed in r²SCAN", "program": "VASP 6.6.1; our DFT code", "as_run": ["QSGW with the vertex, by VASP on top of our DFT code's G₀W₀, on the structure that r²SCAN relaxed in our DFT code, without spin–orbit coupling or phonons. Starting from HSE06, the levels and orbitals are iterated in both G and the screening, first plainly and then with the attraction between electrons and holes in the screening."], "by_quantity": ["band gap, least direct gap: QSGW with the vertex"], "in_general": "Quasiparticle self-consistent GW, with a vertex that adds the attraction between electrons and holes to its screening, and so removes most of plain QSGW's excess. A like method missed measured gaps by 0.3 eV on average over 101 crystals (Großmann and colleagues, 2025). Spin–orbit coupling and phonons, which both narrow gaps, are left out. Our DFT code calculates the first step and VASP the further cycles. Our own scripts extrapolate the first step in plane waves and k-points, add the cycles' change, corrected for their coarse mesh, and interpolate onto denser bands."}, "notes": ["QSGW with the vertex, by VASP on top of our DFT code's G₀W₀, on the structure that r²SCAN relaxed in our DFT code, without spin–orbit coupling or phonons. Starting from HSE06, the levels and orbitals are iterated in both G and the screening, first plainly and then with the attraction between electrons and holes in the screening.", "The attraction between electrons and holes makes the electrons screen more strongly, and that is what narrows the gap."], "caution": "Some of these results are doubtful; see the notes after them.", "values": {"band_gap_by_QSGW_with_the_vertex_in_eV": 0.9, "least_direct_gap_by_QSGW_with_the_vertex_in_eV": 1.38}, "structure": {"cell": {"a": 5.676, "b": 7.24, "c": 7.563}, "sites": [["Zn", "8c", 0.0361, 0.1149, 0.1333], ["As", "8c", 0.1367, 0.5738, 0.8991]], "relaxed_in": "r²SCAN", "starting_structure": "a measured one from the Crystallography Open Database"}, "notes_on_the_results": {"notes": ["Band gap by QSGW with the vertex: 0.90 eV, indirect, from a point near k = (0.45, 0, 0) to a point near k = (0.28, 0.24, 0.12). At their nearest, the two edges' k-points lie 0.30 Å⁻¹ apart. The least direct gap is 1.38 eV, at a point near k = (0.31, 0.16, 0.05). Here k is in the reciprocal axes of the conventional cell.", "Between the two edge states HSE06 gives a gap of 0.90 eV, one step of GW from it gives 0.97, QSGW gives 1.00 and QSGW with the vertex gives 0.90."], "on_the_method": {"caveats": ["The vertex's step is from 4 k-points, with 68 filled bands and 36 empty ones. The numerical error is about ±0.20 eV, its largest part from interpolating between the mesh's k-points."], "uncertainty_of_the_calculation": {"band gap": "0.2 eV"}}}, "run_times": {"this_calculation": ["Our DFT code, G₀W₀@HSE06 quasiparticle energies with their ground state (16 atoms, 8 k-points, 814 bands, 100 eV screening cutoff): 58 s on 4 vCPUs (AMD EPYC).", "Our DFT code, G₀W₀@HSE06 quasiparticle energies with their ground state (16 atoms, 16 k-points, 814 bands, 100 eV screening cutoff): 2.2 min on 16 vCPUs (AMD EPYC).", "Our DFT code, G₀W₀@r²SCAN quasiparticle energies with their ground state, 3 runs (16 atoms, 2 k-points): from 8 s (814 bands, 100 eV screening cutoff) to 30 s (1,636 bands, 165 eV screening cutoff) on 4 vCPUs (AMD EPYC), summing to 51 s.", "Our DFT code, G₀W₀@r²SCAN quasiparticle energies with their ground state (16 atoms, 2 k-points, 3,099 bands, 260 eV screening cutoff): 45 s on 16 vCPUs (AMD EPYC).", "Our DFT code, r²SCAN single point with band energies (16 atoms, 72 k-points, bands at 2 k-points): 8 s on 4 vCPUs (AMD EPYC)."]}}